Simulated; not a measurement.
{"formula": "HfVO4", "space_group": "C2/m", "property": "dielectric response", "method": {"name": "r²SCAN+U (U = 1 eV on V) finite displacements for the vibrations and the Born charges, by forces and Berry phases, and HSE06 perturbation theory for the electronic permittivity, at 0 K, in its magnetic order", "program": "dft", "known_error": "In our tests of this method on magnetic insulators in which HSE06 gave a value, most of them with a U, the electronic permittivity was typically 5% from the measured one (12 crystals, whose mean errors reached 10%), and the static one typically 7% (15, many measured at room temperature, whose mean errors reached 21%)."}, "notes": ["Perturbation theory here doesn't take r²SCAN with spin, so the electronic permittivity is HSE06's, on the same structure.", "The indices and the reflectance, at normal incidence, hold well below the gap and above the vibrations, and the polarisability is by Clausius and Mossotti's relation. A single permittivity is a mean over directions, and the single index and the reflectance follow from the mean electronic permittivity. The principal indices are listed lowest first, and the birefringence is their spread.", "Tensors have x along a and y in the plane of a and b, and a Born tensor is that of the atom at its site's listed position, with a row for each direction of the field. An element's sites are numbered in the structure's order.", "The listed frequencies are harmonic, at Γ and transverse, with each degenerate set given once. Stability away from Γ wasn't calculated.", "The values leave out spin–orbit coupling.", "The remaining notes are on the crystal's structure and ground state.", "r²SCAN+U can choose the wrong magnetic order, or give one to a crystal that really has none.", "A U can give moments to a compound with one d electron that really has none, as it does the metal SrVO₃, and VO₂, whose ions really pair."], "caution": "Some of these results are doubtful; see the notes after them.", "structure": {"cell": {"a": 12.716, "b": 3.86, "c": 6.651, "beta": 107.37}, "sites": [["Hf", "4i", 0.105, 0, 0.2097], ["V", "4i", 0.1952, 0, 0.7931], ["O", "4i", 0.0605, 0, 0.8788], ["O", "4i", 0.1287, 0, 0.5346], ["O", "4i", 0.265, 0, 0.1409], ["O", "4i", 0.3465, 0, 0.7681]], "relaxed_in": "r²SCAN+U (U = 1 eV on V)", "starting_structure": "a calculated one from the Alexandria database"}, "values": {"static_permittivity": 14.1, "electronic_permittivity": 4.18, "ionic_permittivity": 9.91, "refractive_index": 2.04, "principal_refractive_indices": [1.996, 2.039, 2.096], "birefringence": 0.1, "reflectance_below_the_gap": 0.118, "electronic_polarisability_Å3_per_formula_unit": 9.57, "static_permittivity_tensor": [[11.9, 0, -1.5], [0, 14.5, 0], [-1.5, 0, 15.9]], "electronic_permittivity_tensor": [[3.99, 0, 0], [0, 4.16, 0], [0, 0, 4.39]], "born_charges_e": [{"site": "Hf", "mean": 5.35, "tensor": [[5.06, 0, 0.49], [0, 5.15, 0], [-0.06, 0, 5.83]]}, {"site": "V", "mean": 4.63, "tensor": [[4.32, 0, -0.43], [0, 4.42, 0], [-0.13, 0, 5.17]]}, {"site": "O1", "mean": -2.59, "tensor": [[-4.26, 0, -0.23], [0, -0.83, 0], [0.06, 0, -2.68]]}, {"site": "O2", "mean": -2.37, "tensor": [[-0.95, 0, -0.07], [0, -0.94, 0], [-0.18, 0, -5.21]]}, {"site": "O3", "mean": -2.5, "tensor": [[-1.73, 0, 0.19], [0, -3.88, 0], [0.14, 0, -1.9]]}, {"site": "O4", "mean": -2.52, "tensor": [[-2.44, 0, 0.06], [0, -3.92, 0], [0.17, 0, -1.2]]}], "infrared_active_frequencies_cm-1": [167, 187, 217, 253, 281, 283, 308, 377, 410, 454, 495, 521, 647, 676, 881], "permittivity_that_each_adds": [0.16, 0.82, 0.42, 1.46, 1.02, 0.45, 0.05, 0.18, 2.13, 1.39, 0.61, 0.41, 0.28, 0.17, 0.37], "other_optical_frequencies_cm-1": [85, 95, 130, 159, 181, 207, 259, 265, 306, 360, 410, 455, 501, 515, 541, 659, 700, 900], "highest_polar_longitudinal_frequency_cm-1": 1029}, "ground_state": {"method": "r²SCAN+U", "program": "dft", "energy_above_hull_meV_per_atom": 48, "magnetic_order": "ferromagnetic", "kind_of_order_is_decided_in_this_method": false}, "notes_on_the_results": {"notes": ["Of the 9.91 that the ions add to the mean permittivity, 2.13 comes from the vibration at 410 cm⁻¹ (kinetic energy 89% O), 1.46 from that at 253 cm⁻¹ (75% O and 18% Hf) and 1.39 from that at 454 cm⁻¹ (69% O and 31% V). The lowest vibration that adds 0.1 or more is at 167 cm⁻¹ (38% V, 32% O and 31% Hf), and adds 0.16. The polar vibrations' mean frequency, weighted by what each adds and taken over inverse squares, is 306 cm⁻¹.", "The lowest optical vibration's kinetic energy is 88% Hf, and the highest one's 84% O and 16% V.", "Where the gap without exact exchange is narrow or closed, as it is here, HSE06's electronic permittivity can be far off.", "The structure's symmetry forbids piezoelectricity.", "For comparison, the crystal was relaxed again and calculated wholly in PBEsol, with a U of 2.4 eV on V. Its volume there is 0.5% smaller. That gives a mean electronic permittivity of 5.05 and a static one of 15.1, with the lowest vibration at 82 cm⁻¹. That relaxation, and any run in PBEsol with phonons or Berry phases, count in this record's times, but not in its values.", "The remaining notes are on the crystal's structure and ground state.", "The magnetic order is undecided, since the lowest states are too close to rank with confidence.", "The gap depends on the order: in r²SCAN+U and on the same k-points, another state, with opposed spins and no net moment, has a gap that is 0.19 eV wider."]}, "run_times": {"this_property": ["r²SCAN+U finite-difference Γ-point phonons with their ground state (12 atoms, 144 k-points, spin-polarised): 6.8 min on 16 vCPUs (AMD EPYC).", "r²SCAN+U single point with Berry-phase polarisation, 25 runs (12 atoms, 600 k-points, spin-polarised): 1.7 to 3.7 min each on 16 vCPUs (AMD EPYC), summing to 65 min.", "HSE06 single point (12 atoms, 72 k-points, spin-polarised): 3.0 min on 16 vCPUs (AMD EPYC).", "HSE06 DFPT permittivity and Born charges with their ground state (12 atoms, 72 k-points, spin-polarised): 21 min on 32 vCPUs (AMD EPYC).", "PBEsol+U single point, 5 runs (12 atoms, spin-polarised): from 8 s (36 k-points, light settings) to 26 s (240 k-points) on 4 vCPUs (AMD EPYC), summing to 63 s.", "PBEsol+U search for the lowest filling of the orbitals, 2 runs (12 atoms, 16 k-points, spin-polarised, light settings): 6 to 16 s each on 4 vCPUs (AMD EPYC).", "PBEsol+U relaxation (12 atoms, 72 k-points, spin-polarised, 7 steps): 14 s on 16 vCPUs (AMD EPYC).", "PBEsol+U single point with band energies, 3 runs (12 atoms, 240 k-points, spin-polarised): from 12 s (bands at 45 k-points) to 17 s (bands at 140 k-points) on 16 vCPUs (AMD EPYC), summing to 41 s.", "PBEsol+U DFPT Γ-point phonons, permittivity and Born charges with their ground state (12 atoms, 144 k-points, 576-point k-mesh for the field's response in a reduced basis, spin-polarised): 14 min on 16 vCPUs (AMD EPYC).", "Together these used 35 vCPU-hours."]}}